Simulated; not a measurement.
{"formula": "BaPb2S3", "space_group": "Immm", "property": "effective masses", "method": {"name": "r²SCAN+rVV10 without spin–orbit coupling or phonons, as the bare bands' conductivity masses, averaged over each edge's carriers at 300 K", "program": "The DFT code and BoltzTraP2 26.3.1", "known_error": "Without spin–orbit coupling, masses in compounds of Tl, Pb, Bi, Po or At can be far off, and in our tests on two lead chalcogenides were about four times the measured ones or more."}, "notes": ["A carrier's mass is the harmonic mean over directions.", "The distance to the next band is the least at one k-point, among the states within 0.1 eV of the edge.", "Spin–orbit coupling on its heavy atoms can change the masses markedly.", "Coordinates of k are in the reciprocal axes of the conventional cell.", "The remaining notes are on the crystal's structure and ground state.", "Without spin–orbit coupling, the gap in r²SCAN+rVV10 of a compound of Pb, Bi or Po can be far wider than the real one, as it is in PbTe and Bi₂Te₃.", "With spin–orbit coupling a gap in r²SCAN+rVV10 is usually too narrow, so it needn't be nearer the real one than the gap without."], "caution": "Some of these results are doubtful; see the notes after them.", "values": {"electron_mass_mₑ": 0.33, "electron_masses_by_direction_mₑ": {"along b": 0.15, "along a": 0.64, "along c": 1.4}, "electron_density_of_states_mass_mₑ": 1.1, "effective_density_of_conduction_states_at_300_K_per_cm3": 2.9e+19, "conduction_bottom_at": "zone-boundary point k = (0.5, 0.5, 0)", "distance_to_the_next_conduction_band_eV": 0.1, "hole_mass_mₑ": 0.4, "hole_masses_by_direction_mₑ": {"along b": 0.25, "along c": 0.53, "along a": 0.61}, "hole_density_of_states_mass_mₑ": 1.0, "effective_density_of_valence_states_at_300_K_per_cm3": 2.5e+19, "valence_top_at": "zone-boundary point k = (0.5, 0.5, 0.5)", "distance_to_the_next_valence_band_eV": 0.52}, "structure": {"cell": {"a": 4.299, "b": 6.104, "c": 12.947}, "sites": [["Ba", "2a", 0, 0, 0], ["Pb", "4i", 0, 0, 0.3332], ["S", "2d", 0.5, 0, 0.5], ["S", "4j", 0.5, 0, 0.176]], "relaxed_in": "r²SCAN+rVV10", "starting_structure": "a calculated one from the Alexandria database"}, "ground_state": {"method": "r²SCAN+rVV10", "program": "dft", "energy_above_hull_meV_per_atom": 10, "magnetic_order": "none"}, "notes_on_the_results": {"notes": ["HSE06 puts the valence top near k = (0, 0.56, 0), so the holes' masses may differ from these."]}, "run_times": {"this_property": ["r²SCAN+rVV10 single point with band energies, 2 runs (6 atoms, 72 k-points): 9 s (bands at 1 k-point) and 16 s (bands at 65 k-points) on 4 vCPUs (Intel Xeon).", "r²SCAN+rVV10 single point with band energies, 5 runs (6 atoms, 72 k-points): from 6 s (bands at 254 k-points) to 9 s (bands at 320 k-points) on 16 vCPUs (Intel Xeon), summing to 36 s.", "BoltzTraP2, band interpolation and Boltzmann transport (6 atoms, 4 bands, 818 irreducible k-points): 27 s on 4 vCPUs (AMD EPYC).", "Together these used 13 vCPU-minutes."]}}